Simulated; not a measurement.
{"formula": "SnTaSe2", "space_group": "P6_3/mmc", "property": "band gap", "method": {"name": "HSE06, without phonons or spin–orbit coupling, but for the values that name the coupling", "program": "dft", "known_error": "In our tests HSE06 closed several narrow gaps, of up to 0.3 eV, and an optical one of 0.75 eV. A zero can also be false where the real crystal has a lower symmetry."}, "notes": ["The calculation keeps the crystal's symmetry, so it could miss a gap that needs orbitals or charges to order, or atoms to pair."], "structure": {"cell": {"a": 3.44, "c": 18.432}, "sites": [["Sn", "2a", 0, 0, 0], ["Ta", "2c", "1/3", "2/3", 0.25], ["Se", "4e", 0, 0, 0.1601]], "relaxed_in": "r²SCAN", "starting_structure": "a calculated one from the Alexandria database"}, "values": {"band_gap_eV": 0.0, "band_gap_with_spin_orbit_eV": 0.0}, "ground_state": {"method": "r²SCAN", "program": "dft", "energy_above_hull_meV_per_atom": 28, "band_gap_eV": 0.0, "band_gap_with_spin_orbit_eV": 0.0, "magnetic_order": "none"}, "notes_on_the_results": {"notes": ["When HSE06 is made self-consistent with spin–orbit coupling, there is still no gap."]}, "run_times": {"this_property": ["HSE06 single point with band energies (8 atoms, 128 k-points, bands at 7 k-points): 29 s on 16 vCPUs (AMD EPYC).", "HSE06 single point (8 atoms, 128 k-points): 22 s on 16 vCPUs (AMD EPYC).", "r²SCAN+SOC single point with band energies (8 atoms, 200 k-points, with a search for the band edges over many further k-points): 13 s on 16 vCPUs (AMD EPYC).", "HSE06+SOC single point with band energies (8 atoms, 128 k-points, bands at 1 k-point): 2.4 min on 32 vCPUs (AMD EPYC).", "Together these used 93 vCPU-minutes."]}}